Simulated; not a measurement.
{"formula": "SrPd4Ga2", "space_group": "P4_2/mnm", "property": "relaxed structure and formation energy", "method": {"name": "r²SCAN", "program": "dft", "known_error": "On alloys and other crystals with few anions or none in our tests, it missed measured formation enthalpies by 0.05 eV per atom and volumes by 1.5% on average. Its competing phases and elements may have used any of our builds. Put on one zero, their energies agreed within 0.13 meV per atom in nine of ten, but about one magnetic run in fifty ended in another state."}, "notes": ["A learned potential took the relaxation's first steps, and DFT finished it. No distortion of lower symmetry was looked for, except any that an order of spins or orbitals brings, so the crystal may be unstable against one.", "The hull is built from a list of measured and predicted phases of these elements, in the same method. Most of those were relaxed by a learned potential and then loosely by DFT, which in a few left the potential's cell as it was.", "In our tests the cohesive energies of 22 transition metals missed by 0.4 eV per atom on average, and a compound carries its elements' errors in proportion.", "The states at the Fermi level are averaged over about 0.1 eV.", "The formation energy is relative to fcc Sr (ferromagnetic in r²SCAN, unlike the real metal; the moments lower that metal by about 8 meV per Sr atom), fcc Pd (ferromagnetic in r²SCAN, unlike the real metal; the moments lower that metal by about 10 meV per Pd atom) and α-Ga.", "Our list of phases has no other structure of this formula, so none was compared."], "values": {"formation_energy_eV_per_atom": -0.69, "energy_above_hull_meV_per_atom": 53, "cohesive_energy_eV_per_atom": 4.1, "band_gap_eV": 0.0, "states_at_fermi_level_per_eV_per_atom": 0.43, "unenhanced_sommerfeld_coefficient_mJ_per_K2_per_mol_of_atoms": 1.01, "density_g_per_cm3": 8.71, "volume_Å3_per_atom": 17.77, "magnetic_order": "none", "dimensions_of_bonding": 3, "is_polar": false, "nearest_neighbours_Å": {"Pd–Ga": 2.55, "Sr–Ga": 3.07}, "neighbours": {"Sr": "6 Ga (2 at 3.07 and 4 at 3.22 Å) and 12 Pd (8 at 3.38 and 4 at 3.56 Å)", "Pd": "3 Ga (2 at 2.55 and 1 at 2.59 Å), 6 Pd (5 at 2.85 and 1 at 2.89 Å) and 3 Sr (2 at 3.38 and 1 at 3.56 Å)", "Ga": "6 Pd (4 at 2.55 and 2 at 2.59 Å) and 3 Sr (1 at 3.07 and 2 at 3.22 Å)"}, "shortest_distances_of_other_pairs_Å": {"Sr–Sr": 3.97, "Ga–Ga": 3.97}, "lowest_mixture_of_other_formulas": [{"formula": "SrPd3Ga2", "space_group": "P6/mmm", "share_of_atoms": 0.429, "formation_energy_eV_per_atom": -0.812, "structure_is_from": "OQMD"}, {"formula": "Pd2Ga", "space_group": "Pnma", "share_of_atoms": 0.286, "formation_energy_eV_per_atom": -0.645, "structure_is_from": "the Materials Project"}, {"formula": "Sr3Pd7Ga2", "space_group": "R-3m", "share_of_atoms": 0.286, "formation_energy_eV_per_atom": -0.737, "structure_is_by_analogy": true}], "energy_above_that_mixture_meV_per_atom": 53}, "structure": {"cell": {"a": 7.915, "c": 3.971}, "sites": [["Sr", "2a", 0, 0, 0], ["Pd", "8i", 0.1637, 0.5814, 0], ["Ga", "4f", 0.2739, 0.2739, 0]], "relaxed_in": "r²SCAN", "before_relaxation": {"source": "a calculated one from the Alexandria database", "space_group": "P4_2/mnm", "cell": {"a": 7.946, "c": 4.043}, "sites": [["Sr", "2a", 0, 0, 0], ["Pd", "8i", 0.1627, 0.5832, 0], ["Ga", "4f", 0.2745, 0.2745, 0]]}}, "notes_on_the_results": {"notes": ["No lower state came from starting with parallel spins."]}, "run_times": {"relaxation_and_ground_state": ["The learned potential PET-MAD, first guess at the structure, which DFT may not use (14 atoms): 8 s on 4 vCPUs (AMD EPYC).", "r²SCAN single point, 5 runs (14 atoms): from 17 s (160 k-points, light settings) to 34 s (350 k-points) on 4 vCPUs (Intel Xeon), summing to 2.1 min.", "r²SCAN relaxation (14 atoms, 160 k-points, 7 steps): 11 s on 16 vCPUs (AMD EPYC).", "r²SCAN single point with band energies (14 atoms, 180 k-points, bands at 109 k-points): 9 s on 16 vCPUs (AMD EPYC).", "Together these used 14 vCPU-minutes."]}}